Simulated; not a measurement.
{"formula": "LiF", "space_group": "Fm-3m", "property": "the elastic constants, and the bulk, shear and Young's moduli", "method": {"name": "small strains, starting from the crystal as relaxed in PBEsol", "program": "our DFT code", "run_in": "PBEsol", "as_run": ["Our DFT code strained the relaxed crystal, in PBEsol."], "in_general": "The cell is strained slightly along each independent direction, its atoms are relaxed, and the elastic constants are read from the stresses, in the ground state's own method and magnetic order. The moduli are Hill's means for a dense polycrystal at 0 K. They say how a perfect crystal gives at first, and nothing of when it yields or breaks. Our DFT code, VASP or ABINIT gives the forces and stresses, and our own scripts fit the constants to them. Outside our DFT code they also relax the atoms, and they correct VASP's stress for its cutoff."}, "notes": ["Our DFT code strained the relaxed crystal, in PBEsol."], "values": {"bulk_modulus_in_GPa": 72, "shear_modulus_in_GPa": 52, "Young's_modulus_in_GPa": 126}, "structure": {"cell": {"a": 4.007}, "sites": [["Li", "4a", 0, 0, 0], ["F", "4b", 0.5, 0.5, 0.5]], "relaxed_in": "PBEsol", "starting_structure": "a measured one from the Crystallography Open Database"}, "notes_on_the_results": {"notes": ["Elastic constants in GPa (atoms relaxed under strains of about 1%): C₁₁ = 126, C₁₂ = 45.4, C₄₄ = 61.9.", "A polycrystal, by Hill's mean: bulk modulus 72.2 GPa, shear modulus 52.0 GPa, Young's modulus 126 GPa, Poisson's ratio 0.21."]}, "run_times": {"this_calculation": ["Our DFT code, PBEsol relaxation in a fixed cell for the elastic constants, 2 runs (2 atoms, 10×10×10 k-mesh, 1 step): 3 s each on 4 vCPUs (Intel Xeon)."]}}